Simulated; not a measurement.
{"formula": "NbPt2", "space_group": "Immm", "property": "orbital make-up of the electronic states", "method": {"name": "r²SCAN, with Löwdin's projections of the states", "program": "our DFT code", "known_error": "In our tests on 61 crystals, our DFT code and VASP agreed within 0.05 eV on a centre and 1 point on a share nine times in ten, but another choice of orbitals often changes a share by 10 to 60% of itself, and typically moves a centre by 0.1 eV, or by 0.3 for an early metal's d and 0.7 for a metal's p."}, "notes": ["Our DFT code projects the states on free atoms' orbitals, made orthogonal by Löwdin's method, and our own script averages over energy, so counts and shares are approximate.", "A shell's centre is the mean energy of the middle 80% of its filled states, over all its element's atoms, and its marks are the means around their 10% and 90% points. Its count includes its share of the bonds, so a formally empty shell has one too.", "Energies are from the Fermi level, and states are counted down to −12 eV, or −17 for Nb 4d. A shell may have gaps between its marks, so its centre is a mean and needn't be a level. Weight in a distant band can pull a mark far out, and the centre too.", "Densities of states are of both spins, and are converged to about 5%, except beside narrow peaks and in dips. Those at the Fermi level are averaged over about 0.1 eV, so beside a steep edge they take in its tail.", "The rest of the states lies in shells that aren't named, such as most elements' outer s, or in no orbital, as between the atoms. Most metals' empty p shells aren't projected on, so their neighbours' counts and shares take in part of that weight.", "These states are calculated without spin–orbit coupling, which would split Pt 5d."], "caution": "The crystal's structure or ground state is in some doubt; see the notes after the results.", "values": {"filled_shells": {"Nb 4d": {"electrons_per_atom": 4.1, "centre_eV": -2.96, "lower_mark_eV": -6.2, "upper_mark_eV": -0.5}, "Pt 5d": {"electrons_per_atom": 8.9, "centre_eV": -3.76, "lower_mark_eV": -6.0, "upper_mark_eV": -1.4}}, "states_at_the_fermi_level_per_eV_per_atom": 0.53, "mean_states_per_eV_per_atom_in_ranges_from_the_fermi_level": {"−1.5 to 0 eV": 0.78, "−0.3 to 0 eV": 0.59, "0 to 0.3 eV": 0.49, "0 to 1.5 eV": 0.47}, "shares_at_the_fermi_level_percent": {"Nb 4d": 50, "Pt 5d": 35, "the rest": 15}, "states_at_the_fermi_level_per_eV_per_atom_of_its_element": {"Nb 4d": 0.8, "Pt 5d": 0.28}}, "structure": {"cell": {"a": 2.808, "b": 3.969, "c": 8.519}, "sites": [["Nb", "2a", 0, 0, 0], ["Pt", "4i", 0, 0, 0.3356]], "relaxed_in": "r²SCAN", "starting_structure": "a measured one from the Crystallography Open Database"}, "ground_state": {"method": "r²SCAN", "program": "our DFT code", "energy_above_hull_meV_per_atom": 0, "magnetic_order": "none"}, "notes_on_the_results": {"notes": ["Within 1.5 eV of the Fermi level the density of states, per eV and atom and averaged over about 0.1 eV, is highest (1.45) at the lower end of that range. Within 1.5 eV of the Fermi level it is lowest (0.41) at +1.30 eV.", "The remaining notes are on the crystal's structure and ground state.", "Learned potentials relaxed some other structures of this formula and put them higher, and DFT didn't calculate them, so one may still be lower."]}, "run_times": {"this_property": ["Our DFT code, r²SCAN single point with density of states (3 atoms, 13×13×13 k-mesh, 24×24×24 k-mesh for the density of states): 15 s on 16 vCPUs (AMD EPYC)."]}}